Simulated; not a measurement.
{"formula": "Ti4N3", "space_group": "C2/m", "property": "Bader charges", "method": {"name": "r²SCAN, with Bader's analysis of the density", "program": "our DFT code", "known_error": "In our tests on over 100 crystals, our DFT code's and VASP's mean charges of an element differed by 0.01 e in the median, and by about 0.3 e at most, in perchlorates, where our DFT code's match a calculation with all the electrons."}, "notes": ["Sites are numbered by element in the order of the structure's list, and are given only where an element's atoms differ by 0.05 e or more.", "A Bader charge is not an oxidation state: in a salt it's usually smaller, and in an alloy it also counts how the atoms share the space.", "Our own script averages the atoms' charges, and gives any maximum of the density on a bond between two like atoms of a non-metal or metalloid to those atoms.", "Electrons between the atoms, as in an electride, count as an atom's unless the density has a maximum there."], "caution": "The crystal's structure or ground state is in some doubt; see the notes after the results.", "structure": {"cell": {"a": 11.072, "b": 2.964, "c": 5.156, "beta": 117.39}, "sites": [["Ti", "4i", 0.1274, 0, 0.4514], ["Ti", "4i", 0.3704, 0, 0.026], ["N", "2a", 0, 0, 0], ["N", "4i", 0.2637, 0, 0.2647]], "relaxed_in": "r²SCAN", "starting_structure": "a calculated one from the Alexandria database"}, "values": {"mean_charges_e": {"Ti": 1.4, "N": -1.87}, "charges_of_unlike_sites_e": {"Ti1": 1.29, "Ti2": 1.52, "N1": -1.91, "N2": -1.84}, "mean_basin_volumes_Å3": {"Ti": 10.3, "N": 11.3}}, "ground_state": {"method": "r²SCAN", "program": "our DFT code", "energy_above_hull_meV_per_atom": 80, "magnetic_order": "none"}, "notes_on_the_results": {"notes": ["The remaining notes are on the crystal's structure and ground state.", "Another structure of this formula, one from Alexandria in space group Cmmm, lies 66 meV per atom below the crystal."]}, "run_times": {"this_property": ["Our DFT code, r²SCAN single point with Bader charges (7 atoms, 1,296 k-points): 10 s on 16 vCPUs (AMD EPYC)."]}}